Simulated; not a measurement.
{"formula": "In0.75Mn0.25N", "space_group": "P6_3mc", "property": "random alloy", "of": {"alloy": "In1-xMnxN", "x": 0.25}, "method": {"name": "r²SCAN on a special quasirandom cell of 64 atoms, at 0 K and without the entropy of mixing", "program": "The DFT code, and icet 4.0 for the arrangement", "known_error": "We have no test on such alloys, and in our tests on eight alloys of two metals, the mixing energy missed the measured or fitted one by 17 meV per atom on average, and by 48 in Cu–Au."}, "notes": ["Among measured and predicted phases the hull is of InN (P6_3mc) and MnN (Fm-3m), and lies 45 meV per atom below the end members in this structure, from which the mixing energy is taken.", "The cell's spins were started in the antiferromagnetic order that was found for MnN. No other start was tried, so a lower state may exist, and a real alloy's spins may be disordered. The mixing energy is taken from each end member's own lowest state, which for InN has no moments.", "In our tests on metals, r²SCAN made strong magnets' moments 14% too large on average, and gave moments to many that have no magnetic order, which can also shift a mixing energy.", "Without a U, r²SCAN's gap in a compound with moments on an open d shell can be several times too narrow, or missing.", "The distances are means over each shared site's 4 nearest atoms."], "caution": "Some of these results are doubtful; see the notes after them.", "structure": {"cell": {"a": 3.471, "c": 5.593}, "sites": [[{"In": 0.75, "Mn": 0.25}, "2b", "1/3", "2/3", 0], ["N", "2b", "1/3", "2/3", 0.3785]], "relaxed_in": "r²SCAN", "starting_structure": "one between the relaxed InN and MnN, both begun in the structure of InN, which is a measured one from the Crystallography Open Database"}, "values": {"mixing_energy_meV_per_atom": 77.8, "interaction_parameter_eV_per_shared_site": 0.83, "formation_energy_eV_per_atom": -0.098, "net_spin_moment_μB_per_atom": null, "mean_sizes_of_spin_moments_in_atomic_spheres_μB": {"Mn": 3.16}, "density_g_per_cm3": 6.48, "volume_Å3_per_atom": 14.59, "volume_above_vegards_law_percent": 1.7, "mean_nearest_neighbour_distances_Å": {"In–N": 2.16, "Mn–N": 1.99}}, "ground_state": {"method": "r²SCAN", "program": "dft", "energy_above_hull_meV_per_atom": 123}, "notes_on_the_results": {"notes": ["The cell has no gap in r²SCAN, so HSE06 wasn't run.", "By a learned potential, MnN would distort in this structure and gain 27 meV per atom. Its energy and volume leave that out, while the alloy's cell was free to distort, so the mixing energy may be too low, and the departure from Vegard's law may be the distortion's.", "The mixing energy takes the end members on the cell's own k-points, and would be 77.9 meV per atom with them on their usual meshes. In our tests on small cells of metals, the k-points left errors of up to 4 meV per atom in the mixing energy.", "The cell's net moment of 0.09 μB per atom doesn't count as a value, since it depends on how this one arrangement shares the atoms between the two directions of spin.", "The structure is the supercell's average, in InN's symmetry, and the atoms lie up to 0.34 Å from its sites. A learned potential took the relaxation's first steps, and DFT finished it.", "The formation energy is relative to tetragonal In, antiferromagnetic δ-Mn (lower in r²SCAN than its usual form) and N₂ molecules."]}, "run_times": {"this_property": ["r²SCAN single point, 3 runs (4 atoms): from 3 s (600 k-points, light settings) to 5 s (196 k-points, spin-polarised) on 4 vCPUs (AMD EPYC), summing to 12 s.", "r²SCAN relaxation (4 atoms, 847 k-points, 5 steps): 7 s on 4 vCPUs (AMD EPYC).", "r²SCAN relaxation (4 atoms, 4,332 k-points, 3 steps): 8 s on 16 vCPUs (AMD EPYC).", "r²SCAN single point with band energies, 2 runs (4 atoms, 847 k-points): 3 s (bands at 3 k-points) and 6 s (bands at 300 k-points) on 4 vCPUs (AMD EPYC).", "The learned potential PET-OMat, first guess at the structure, which DFT may not use (4 atoms): 11 s on 4 vCPUs (AMD EPYC).", "r²SCAN single point, 25 runs (spin-polarised): from 6 s (4 atoms, 847 k-points, light settings) to 12 s (8 atoms, 504 k-points, light settings) on 4 vCPUs (AMD EPYC), summing to 3.6 min.", "r²SCAN single point, 14 runs: from 7 s (8 atoms, 1,215 k-points, spin-polarised) to 5.5 min (64 atoms, 112 k-points, spin-polarised) on 16 vCPUs (AMD EPYC), summing to 10 min.", "r²SCAN relaxation, 4 runs (4 atoms, spin-polarised): from 8 s (384 k-points, 4 steps) to 29 s (1,176 k-points, 11 steps) on 4 vCPUs (AMD EPYC), summing to 64 s.", "r²SCAN relaxation, 9 runs (spin-polarised): from 9 s (8 atoms, 432 k-points, 2 steps) to 8.0 min (64 atoms, 48 k-points, 7 steps) on 16 vCPUs (AMD EPYC), summing to 14 min.", "r²SCAN single point with band energies (8 atoms, 4,000 k-points, bands at 686 k-points, spin-polarised): 60 s on 16 vCPUs (AMD EPYC).", "The learned potential PET-OMat, relaxations of the shaken end members, with the choice of their supercell (64 atoms): 86 s on 4 vCPUs (AMD EPYC).", "icet and the learned potential PET-OMat, search for a special quasirandom structure, and its relaxation to start DFT from (64 atoms): 42 s on 4 vCPUs (AMD EPYC).", "r²SCAN relaxation, unconverged (64 atoms, 48 k-points, spin-polarised, 6 steps): 7.3 min on 16 vCPUs (AMD EPYC).", "Together these used 9.1 vCPU-hours.", "Its runs, timed or not, include those on its pure end members."]}}